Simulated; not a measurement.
{"formula": "La2Zr2O7", "space_group": "Fd-3m", "property": "spin–orbit splittings at the band edges", "method": {"name": "r²SCAN with spin–orbit coupling", "program": "dft", "known_error": "In our tests on 11 semiconductors with no atom heavier than tellurium, r²SCAN's split-off energies were typically 5% under the measured ones (in Carrier and Wei, arXiv:cond-mat/0403409), while its gaps are usually too narrow, and its spin splittings have had only one test against measurement (Sakano et al., arXiv:1205.3005)."}, "notes": ["The bands, and so the gap, were made self-consistent with spin–orbit coupling, with no atom moved.", "The crystal has an inversion, which with time reversal keeps every level twofold, so no band's spins are split.", "The remaining notes are on the crystal's structure and ground state.", "The gap in r²SCAN is typically 20 to 30% too narrow, by our tests."], "caution": "The crystal's structure or ground state is in some doubt; see the notes after the results.", "structure": {"origin_choice": 2, "cell": {"a": 10.814}, "sites": [["La", "16c", 0, 0, 0], ["Zr", "16d", 0.5, 0.5, 0.5], ["O", "8a", 0.125, 0.125, 0.125], ["O", "48f", 0.4184, 0.125, 0.125]], "relaxed_in": "r²SCAN", "starting_structure": "a measured one from the Crystallography Open Database"}, "values": {"r²SCAN_gap_without_the_coupling_eV": 4.56, "r²SCAN_gap_with_the_coupling_eV": 4.53, "valence_top_at": "Γ", "conduction_bottom_at": "Γ", "valence_split_off_energy_eV": 0.076, "valence_spin_splitting_meV": 0, "valence_spin_splitting_coefficient_α_eV_Å": 0, "conduction_spin_splitting_meV": 0, "conduction_spin_splitting_coefficient_α_eV_Å": 0}, "ground_state": {"method": "r²SCAN", "program": "dft", "energy_above_hull_meV_per_atom": 0, "magnetic_order": "none"}, "notes_on_the_results": {"notes": ["Without the coupling, the valence edge at Γ is a threefold level. With it, the edge there is fourfold, counting spins, and a twofold level lies 76 meV lower, which is the split-off energy.", "Without the coupling, the conduction edge isn't a threefold level that lies clear of the other bands, so it gets no split-off energy.", "The remaining notes are on the crystal's structure and ground state.", "Learned potentials relaxed some other structures of this formula and put them higher, and DFT didn't calculate them, so one may still be lower."]}, "run_times": {"this_property": ["r²SCAN+SOC single point with band energies (22 atoms, 3×3×3 k-mesh, with a search for the band edges): 1.8 min on 16 vCPUs (Intel Xeon)."]}}